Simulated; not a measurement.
{"formula": "Ca2IrCu3Sn4", "space_group": "P-4m2", "property": "orbital make-up of the electronic states", "method": {"name": "r²SCAN, with Löwdin's projections of the states", "program": "our DFT code", "known_error": "In our tests on 61 crystals, our DFT code and VASP agreed within 0.05 eV on a centre and 1 point on a share nine times in ten, but another choice of orbitals often changes a share by 10 to 60% of itself, and typically moves a centre by 0.1 eV, or by 0.3 for an early metal's d and 0.7 for a metal's p."}, "notes": ["Our DFT code projects the states on free atoms' orbitals, made orthogonal by Löwdin's method, and our own script averages over energy, so counts and shares are approximate.", "A shell's centre is the mean energy of the middle 80% of its filled states, over all its element's atoms, and its marks are the means around their 10% and 90% points. Its count includes its share of the bonds, so a formally empty shell has one too.", "Energies are from the Fermi level, and states are counted down to −12 eV, or −17 for Sn 5s and Sn 5p. A shell may have gaps between its marks, so its centre is a mean and needn't be a level. Weight in a distant band can pull a mark far out, and the centre too.", "Densities of states are of both spins, and are converged to about 5%, except beside narrow peaks and in dips. Those at the Fermi level are averaged over about 0.1 eV, so beside a steep edge they take in its tail.", "The rest of the states lies in shells that aren't named, such as most elements' outer s, or in no orbital, as between the atoms. Most metals' empty p shells aren't projected on, so their neighbours' counts and shares take in part of that weight.", "The empty d shell of Ca is projected on for the shares, and not for the counts.", "The d shell of Ca is wide enough to take in part of the neighbours' states, so its weight at the Fermi level can be too high.", "These states are calculated without spin–orbit coupling, which would split Ir 5d and Sn 5p."], "values": {"filled_shells": {"Ir 5d": {"electrons_per_atom": 8.3, "centre_eV": -2.56, "lower_mark_eV": -4.4, "upper_mark_eV": -0.9}, "Cu 3d": {"electrons_per_atom": 9.8, "centre_eV": -3.41, "lower_mark_eV": -4.1, "upper_mark_eV": -2.5}, "Sn 5s": {"electrons_per_atom": 1.5, "centre_eV": -7.73, "lower_mark_eV": -9.9, "upper_mark_eV": -2.5}, "Sn 5p": {"electrons_per_atom": 3.2, "centre_eV": -3.13, "lower_mark_eV": -6.2, "upper_mark_eV": -0.7}}, "states_at_the_fermi_level_per_eV_per_atom": 0.45, "mean_states_per_eV_per_atom_in_ranges_from_the_fermi_level": {"−1.5 to 0 eV": 0.46, "−0.3 to 0 eV": 0.41, "0 to 0.3 eV": 0.45, "0 to 1.5 eV": 0.37}, "shares_at_the_fermi_level_percent": {"Sn 5p": 39, "Ir 5d": 21, "Ca 3d": 16, "Cu 3d": 7, "Sn 5s": 6, "the rest": 11}, "states_at_the_fermi_level_per_eV_per_atom_of_its_element": {"Ca 3d": 0.37, "Ir 5d": 0.95, "Cu 3d": 0.11, "Sn 5s": 0.065, "Sn 5p": 0.44}}, "structure": {"cell": {"a": 4.438, "c": 10.749}, "sites": [["Ca", "2g", 0, 0.5, 0.2407], ["Ir", "1a", 0, 0, 0], ["Cu", "1b", 0.5, 0.5, 0], ["Cu", "2g", 0, 0.5, 0.6356], ["Sn", "1c", 0.5, 0.5, 0.5], ["Sn", "1d", 0, 0, 0.5], ["Sn", "2g", 0, 0.5, 0.8708]], "relaxed_in": "r²SCAN", "starting_structure": "a calculated one from the Alexandria database"}, "ground_state": {"method": "r²SCAN", "program": "our DFT code", "energy_above_hull_meV_per_atom": 88, "magnetic_order": "none"}, "notes_on_the_results": {"notes": ["Within 1.5 eV of the Fermi level the density of states, per eV and atom and averaged over about 0.1 eV, is highest (0.54) at −1.30 eV. Within 1.5 eV of the Fermi level it is lowest (0.17) at the upper end of that range."]}, "run_times": {"this_property": ["Our DFT code, r²SCAN single point with density of states, 2 runs (10 atoms, 256 k-points, 1,350-point k-mesh for the density of states): 29 to 41 s each on 16 vCPUs.", "Of these, the runs added for the analysis of the shells (methods run: r²SCAN) used 7.7 vCPU-minutes.", "Of these, the runs added for the analysis of the Fermi level (methods run: r²SCAN) used 11 vCPU-minutes.", "A calculation may also rest on runs that weren't added for it."]}}